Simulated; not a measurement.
{"formula": "BaCrO4", "space_group": "I4_1/a", "property": "spin–orbit splittings at the band edges", "method": {"name": "r²SCAN with spin–orbit coupling", "program": "dft", "known_error": "In our tests on 11 semiconductors with no atom heavier than tellurium, r²SCAN's split-off energies were typically 5% under the measured ones (in Carrier and Wei, arXiv:cond-mat/0403409), while its gaps are usually too narrow, and its spin splittings have had only one test against measurement (Sakano et al., arXiv:1205.3005)."}, "notes": ["The bands, and so the gap, were made self-consistent with spin–orbit coupling, with no atom moved.", "The crystal has an inversion, which with time reversal keeps every level twofold, so no band's spins are split.", "Coordinates of k are in the reciprocal axes of the conventional cell.", "The remaining notes are on the crystal's structure and ground state.", "In a chromate or an alkali metal's vanadate, the gap in r²SCAN can be too wide, as four were by 15 to 23% in our tests."], "caution": "The crystal's structure or ground state is in some doubt; see the notes after the results.", "structure": {"origin_choice": 2, "cell": {"a": 5.33, "c": 13.216}, "sites": [["Ba", "4a", 0, 0.25, 0.125], ["Cr", "4b", 0, 0.25, 0.625], ["O", "16f", 0.0757, 0.0074, 0.6951]], "relaxed_in": "r²SCAN", "starting_structure": "a guess, made by putting other elements into a known structure and scaling its cell"}, "values": {"r²SCAN_gap_without_the_coupling_eV": 2.94, "r²SCAN_gap_with_the_coupling_eV": 2.94, "valence_top_at": "near k = (0.25, 0.08, 0)", "conduction_bottom_at": "Γ", "valence_spin_splitting_meV": 0, "valence_spin_splitting_coefficient_α_eV_Å": 0, "conduction_spin_splitting_meV": 0, "conduction_spin_splitting_coefficient_α_eV_Å": 0}, "measured": ["Measured on BaCrO4 (Pnma): band gap 2.63 eV.", "Measured on BaCrO4 (Pnma): band gap 2.63 eV (powder, UV-visible diffuse reflectance).", "Measured on BaCrO4 (Pnma): band gap 2.6 eV."], "ground_state": {"method": "r²SCAN", "program": "dft", "energy_above_hull_meV_per_atom": 27, "magnetic_order": "none"}, "notes_on_the_results": {"notes": ["Without the coupling, neither edge is a threefold level that lies clear of the other bands, so no split-off energy is given.", "The remaining notes are on the crystal's structure and ground state.", "The crystal lies 27 meV per atom above another structure of this formula, one from the Materials Project in space group Pnma."]}, "run_times": {"this_property": ["r²SCAN+SOC single point with band energies (12 atoms, 75 k-points, with a search for the band edges over many further k-points): 15 s on 16 vCPUs (Intel Xeon)."]}}